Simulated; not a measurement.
{"formula": "C6H6N2O2S", "space_group": "P2_1/c", "property": "spin–orbit splittings at the band edges", "method": {"name": "r²SCAN with spin–orbit coupling", "program": "dft", "known_error": "In our tests on 11 semiconductors with no atom heavier than tellurium, r²SCAN's split-off energies were typically 5% under the measured ones (in Carrier and Wei, arXiv:cond-mat/0403409), while its gaps are usually too narrow, and its spin splittings have had only one test against measurement (Sakano et al., arXiv:1205.3005)."}, "notes": ["The bands, and so the gap, were made self-consistent with spin–orbit coupling, with no atom moved.", "The crystal has an inversion, which with time reversal keeps every level twofold, so no band's spins are split.", "Coordinates of k are in the reciprocal axes of the conventional cell.", "The remaining notes are on the crystal's structure and ground state.", "In a crystal of molecules, the gap in r²SCAN+rVV10 was typically 35 to 45% narrower than by G₀W₀ in our tests."], "structure": {"cell": {"a": 8.012, "b": 9.707, "c": 9.903, "beta": 117.87}, "sites": [["C", "4e", 0.0104, 0.2055, 0.3308], ["C", "4e", 0.089, 0.7079, 0.8118], ["C", "4e", 0.2561, 0.5097, 0.6013], ["C", "4e", 0.3245, 0.118, 0.3119], ["C", "4e", 0.4282, 0.5236, 0.2107], ["C", "4e", 0.446, 0.5358, 0.6518], ["H", "4e", -0.0352, 0.2371, 0.4144], ["H", "4e", -0.0303, 0.0976, 0.3044], ["H", "4e", 0.1481, 0.5498, 0.4929], ["H", "4e", 0.3454, 0.6734, 0.9737], ["H", "4e", 0.2768, 0.509, 0.1619], ["H", "4e", 0.4944, 0.5976, 0.5864], ["O", "4e", -0.0134, 0.1288, 0.6384], ["O", "4e", 0.2726, 0.731, 0.8755], ["N", "4e", 0.193, 0.067, 0.1803], ["N", "4e", 0.4882, 0.6008, 0.1306], ["S", "4e", 0.2619, 0.2168, 0.4289]], "relaxed_in": "r²SCAN+rVV10", "starting_structure": "a measured one from the Crystallography Open Database"}, "values": {"r²SCAN_gap_without_the_coupling_eV": 3.32, "r²SCAN_gap_with_the_coupling_eV": 3.32, "valence_top_at": "Γ", "conduction_bottom_at": "near k = (0, 0.25, 0)", "valence_spin_splitting_meV": 0, "valence_spin_splitting_coefficient_α_eV_Å": 0, "conduction_spin_splitting_meV": 0, "conduction_spin_splitting_coefficient_α_eV_Å": 0}, "ground_state": {"method": "r²SCAN+rVV10", "program": "dft", "energy_above_hull_meV_per_atom": 224, "magnetic_order": "none"}, "notes_on_the_results": {"notes": ["Without the coupling, neither edge is a threefold level that lies clear of the other bands, so no split-off energy is given.", "The remaining notes are on the crystal's structure and ground state.", "Its volume ends 7% smaller than in the measured structure from which it began. The calculation leaves out thermal and zero-point expansion."]}, "run_times": {"this_property": ["r²SCAN single point, 2 runs (68 atoms): 8 s (16 k-points) and 29 s (72 k-points) on 16 vCPUs.", "r²SCAN single point with band energies, 2 runs (68 atoms, 16 k-points): 14 s (bands at 30 k-points) and 35 s (bands at 69 k-points) on 16 vCPUs.", "r²SCAN+SOC single point with band energies (68 atoms, 16 k-points, with a search for the band edges over many further k-points): 27 s on 16 vCPUs (AMD EPYC).", "Together these used 30 vCPU-minutes."]}}